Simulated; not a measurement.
{"formula": "AgHgAlF6", "space_group": "P-31c", "property": "band gap", "method": {"name": "HSE06, without phonons or spin–orbit coupling, but for the values that name the coupling", "program": "dft", "known_error": "In our tests on 80 compounds of Cu or Ag, HSE06 missed the measured gap by 0.35 eV on average, and was usually too narrow."}, "notes": ["HSE06's band edges were sought on its k-mesh, at points where the ground state's bands lie at or near their edges, and where its own levels pointed to a narrower gap. So a place that symmetry doesn't fix is usually taken from those bands, and is only rough.", "The change that spin–orbit coupling makes to the gap is from HSE06 made self-consistent with it.", "Coordinates of k are in the reciprocal axes of the conventional cell."], "values": {"band_gap_eV": 2.93, "gap_type": "indirect, but nearly direct", "valence_top_at": "near k = (0.5, −0.25, 0.47)", "conduction_bottom_at": "Γ", "least_direct_gap_eV": 2.94, "least_direct_gap_at": "Γ", "band_gap_with_spin_orbit_eV": 2.84, "least_direct_gap_with_spin_orbit_eV": 2.85}, "structure": {"cell": {"a": 5.641, "c": 9.128}, "sites": [["Ag", "2b", 0, 0, 0], ["Hg", "2c", "1/3", "2/3", 0.25], ["Al", "2d", "2/3", "1/3", 0.25], ["F", "12i", 0.0648, 0.4042, 0.6378]], "relaxed_in": "r²SCAN", "starting_structure": "a calculated one from the Alexandria database"}, "ground_state": {"method": "r²SCAN", "program": "dft", "energy_above_hull_meV_per_atom": 50, "band_gap_eV": 1.37, "band_gap_with_spin_orbit_eV": 1.27, "magnetic_order": "none"}, "run_times": {"this_property": ["HSE06 single point with band energies, 2 runs (18 atoms): 11 s (18 k-points, bands at 2 k-points) and 55 s (75 k-points, bands at 5 k-points) on 16 vCPUs.", "HSE06+SOC single point with band energies (18 atoms, 18 k-points, bands at 2 k-points): 1.7 min on 16 vCPUs (Intel Xeon).", "Together these used 44 vCPU-minutes."]}}